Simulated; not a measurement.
{"formula": "BaTeF6", "space_group": "Fdd2", "property": "surface energy and band edges", "of": {"face": "(1 0 0)", "termination": "half a plane of F, with Te (out of TeF) at 0.32 Å, F (out of TeF) at 0.84 Å, 2 F (out of 3 F) at 1.19 Å and Ba at 1.34 Å beneath it as cut"}, "method": {"name": "r²SCAN on a slab", "program": "dft"}, "notes": ["The cut isn't flat, but goes round some atoms.", "The cut breaks 14.6 Ba–F (2.64 to 3.13 Å) and 2.9 Te–F (2.02 Å) bonds per nm², for the two new faces together.", "The slab is bare and stoichiometric. A learned potential (PET-OMat) chose its cut and starting positions, from which r²SCAN relaxed it.", "The values leave out spin–orbit coupling.", "The remaining notes are on the crystal's structure and ground state.", "The gap of a halide in r²SCAN is typically 25 to 35% too narrow, by our tests.", "With spin–orbit coupling a gap in r²SCAN is usually too narrow, so it needn't be nearer the real one than the gap without."], "caution": "Some of these results are doubtful; see the notes after them.", "structure": {"cell": {"a": 15.105, "b": 15.254, "c": 8.956}, "sites": [["Ba", "16b", 0.0766, 0.116, 0], ["Te", "16b", 0.1061, 0.1433, 0.5613], ["F", "16b", 0.0053, 0.1584, 0.7067], ["F", "16b", 0.0186, 0.3932, 0.7512], ["F", "16b", 0.0848, 0.2657, 0.4949], ["F", "16b", 0.0831, 0.4482, 0.4594], ["F", "16b", 0.0901, 0.4572, 0.9697], ["F", "16b", 0.1096, 0.2992, 0.9553]], "relaxed_in": "r²SCAN", "starting_structure": "a measured one from the Crystallography Open Database", "slab": {"atoms": 64, "thickness_A": 15.1, "surface_cell": {"a": 8.84, "b": 8.84, "gamma": 119.2}}}, "values": {"surface_energy_J_per_m2": null, "ionisation_energy_eV": null, "electron_affinity_eV": null}, "ground_state": {"method": "r²SCAN", "program": "dft", "energy_above_hull_meV_per_atom": 0, "magnetic_order": "none"}, "notes_on_the_results": {"notes": ["More than 3.5 Å below the face, neighbouring atoms move 0.8 Å against each other as the slab relaxes, so it may no longer be a piece of this crystal. So its figures are unreliable, and none is given as a value.", "The remaining notes are on the crystal's structure and ground state.", "The ground state's band edges weren't searched for again with spin–orbit coupling, so its gap with that may be too wide."], "on_the_method": {"known_error": "None applies, since it gives no value."}}, "run_times": {"this_property": ["The learned potential PET-OMat, first guess at the structure, which DFT may not use (32 atoms): 9 s on 4 vCPUs (Intel Xeon).", "The learned potential PET-OMat, screening and relaxations of candidate slabs, 4 runs: from 3.9 min (at most 128 atoms, 1 face) to 23 min (at most 128 atoms, 12 faces) on 16 vCPUs (AMD EPYC), summing to 37 min.", "r²SCAN relaxation in a fixed cell, 7 runs (4 k-points, cell with vacuum): from 33 s (64 atoms, 8 steps) to 78 s (96 atoms, 7 steps) on 16 vCPUs (AMD EPYC), summing to 6.0 min.", "r²SCAN single point, 10 runs (cell with vacuum): from 14 s (64 atoms, 4 k-points) to 72 s (96 atoms, 9 k-points) on 16 vCPUs, summing to 5.8 min.", "r²SCAN single point, 3 runs (32 atoms): from 37 s (36 k-points) to 47 s (30 k-points) on 4 vCPUs (AMD EPYC), summing to 2.1 min.", "r²SCAN single point with band energies, 3 runs (96 atoms, cell with vacuum): from 2.0 min (9 k-points, bands at 13 k-points) to 2.4 min (6 k-points, bands at 14 k-points) on 16 vCPUs (AMD EPYC), summing to 6.3 min.", "r²SCAN single point with band energies (32 atoms, 3×3×3 k-mesh, bands at 1 k-point): 25 s on 4 vCPUs (AMD EPYC).", "HSE06 single point with band energies (32 atoms, 3×3×3 k-mesh, bands at 4 k-points): 95 s on 16 vCPUs (AMD EPYC).", "HSE06 single point, 3 runs (64 atoms, 4 k-points, cell with vacuum): 83 s to 2.3 min each on 16 vCPUs (AMD EPYC), summing to 5.1 min.", "Together these used 17 vCPU-hours.", "These runs were for 4 cuts of its faces together."]}}